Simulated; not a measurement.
{"formula": "Ba3O2Br2", "space_group": "C2/m", "property": "Bader charges", "method": {"name": "r²SCAN+rVV10, with Bader's analysis of the density", "program": "our DFT code", "known_error": "In our tests on over 100 crystals, our DFT code's and VASP's mean charges of an element differed by 0.01 e in the median, and by about 0.3 e at most, in perchlorates, where our DFT code's match a calculation with all the electrons."}, "notes": ["A Bader charge is not an oxidation state: in a salt it's usually smaller, and in an alloy it also counts how the atoms share the space.", "Our own script averages the atoms' charges, and gives any maximum of the density on a bond between two like atoms of a non-metal or metalloid to those atoms.", "The remaining notes are on the crystal's structure and ground state.", "The gap in r²SCAN+rVV10 is typically 20 to 30% too narrow, by our tests."], "structure": {"cell": {"a": 14.256, "b": 4.216, "c": 8.317, "beta": 124.09}, "sites": [["Ba", "2a", 0, 0, 0], ["Ba", "4i", 0.1902, 0, 0.7673], ["O", "4i", 0.1957, 0, 0.0761], ["Br", "4i", 0.4339, 0, 0.6491]], "relaxed_in": "r²SCAN+rVV10", "starting_structure": "a calculated one from the Alexandria database"}, "values": {"mean_charges_e": {"Ba": 1.5, "O": -1.44, "Br": -0.81}, "mean_basin_volumes_Å3": {"Ba": 28.0, "O": 19.1, "Br": 42.4}}, "ground_state": {"method": "r²SCAN+rVV10", "program": "our DFT code", "energy_above_hull_meV_per_atom": 34, "magnetic_order": "none"}, "run_times": {"this_property": ["Our DFT code, r²SCAN+rVV10 single point with Bader charges (7 atoms, 200 k-points): 14 s on 4 vCPUs (AMD EPYC)."]}}